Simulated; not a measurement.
{"material": "amorphous B₂Ti₂O₇ on 4H-SiC", "family": "amorphous insulators on GaN and silicon carbide", "design": {"channel": "4H-SiC", "host": "B", "guest": "Ti", "share": 0.5, "nitrogen": 0}, "what": "one periodic stack of amorphous B₂Ti₂O₇ and 4H-SiC(0001), with two interfaces", "formula": "Ti20B20C120H24O82Si120", "method": "Quenched from the melt with the learned potential PET-MAD, and partly relaxed in r²SCAN with the channel's inner planes held. The barriers use this stack's line-up, HSE06 edges for the channel, and dielectric-dependent PBE0 edges for the vibrating glass. The channel is two mirrored halves, whose backs are capped with hydrogen and face each other across a gap.", "check_against_measurements": {"summary": "Barriers for holes were compared with 18 photoemission values from three groups, mostly of simple oxides on GaN. A change of insulator within one group's values was 0.63 eV off, against 1.03 eV for predicting no change, but among the metal oxides alone it was hardly better than predicting no change. Barriers for electrons failed the same check (1.6 eV off, no better than no change), and oxynitrides, the interface's own dipole and the other properties are unchecked.", "properties": {"barrier for holes": {"bar": "missed, with an error in a change of 0.63 eV, where 0.5 was allowed and predicting no change gives 1.03", "least_change_taken_as_resolved": "0.65 eV"}}, "failed": {"barrier for electrons": "an error in a change of 1.63 eV, against a bar of 0.50 and 1.60 for predicting no change"}}, "known_limit": "Against 12 measured cases on GaN and SiC, ten of this method's conduction edges were within about 0.8 eV, as often high as low. MgO's was about 3 eV too low, and that of an oxide of Al and Ti 1.5 eV too high. So a change in the barrier for electrons between insulators was no better than predicting none.", "caveats": ["By our own rule, a cell is partly crystallised if its cations' strongest Bragg peak is over half a perfect crystal's. Glassy ones have 0.15 to 0.4 of it, and some lie between.", "The hybrid's gaps of these glasses can miss those of real films by about 2 eV either way. Silica's is 9.9 eV against a measured 8.9 (Afanas'ev and Stesmans, 2000), and MgO's barriers on GaN are 2.3 eV for holes and 0.1 for electrons, against a measured 1.2 and 2.8 (Supardan and colleagues, 2019)."], "quench_ps": 13.8, "partly_crystallised": false, "strongest_bragg_peak_of_the_cations": 0.183, "barriers_ev": {"electrons": 0.688, "holes": 2.346}, "r2scan_gap_at_one_k_point_ev": 2.017, "largest_force_left_ev_angstrom": 0.291, "structure_from_learned_potential": {"lattice_angstrom": [[9.228, 5.328, 0.0], [-9.228, 5.328, 0.0], [0.0, 0.0, 46.067]], "sites_fractional": [["Si", 0.9974, 0.5047, 0.5944], ["Si", 0.1645, 0.8326, 0.5937], ["Si", 0.0086, 0.0059, 0.5952], ["Si", 0.1628, 0.3338, 0.596], ["Si", 0.3368, 0.6711, 0.5969], ["Si", 0.3306, 0.1706, 0.5932], ["Si", 0.5006, 0.5005, 0.5921], ["Si", 0.6681, 0.8333, 0.5936], ["Si", 0.5011, 0.0036, 0.5964], ["Si", 0.6702, 0.3426, 0.5949], ["Si", 0.829, 0.67, 0.594], ["Si", 0.8382, 0.174, 0.5975], ["C", 0.1691, 0.6682, 0.5817], ["C", 0.3334, 0.0023, 0.5819], ["C", 0.167, 0.1712, 0.58], ["C", 0.3319, 0.5021, 0.5822], ["C", 0.501, 0.8378, 0.5818], ["C", 0.4997, 0.3325, 0.5805], ["C", 0.6652, 0.6676, 0.579], ["C", 0.8379, 0.0048, 0.5831], ["C", 0.6682, 0.1709, 0.5833], ["C", 0.8333, 0.5054, 0.58], ["C", 0.9991, 0.8356, 0.5811], ["C", 0.9997, 0.3381, 0.5815], ["Si", 0.1673, 0.6665, 0.5405], ["Si", 0.3337, 0.0003, 0.5404], ["Si", 0.1663, 0.1675, 0.5398], ["Si", 0.3324, 0.5005, 0.5407], ["Si", 0.4997, 0.834, 0.5407], ["Si", 0.5, 0.3329, 0.5398], ["Si", 0.6666, 0.6667, 0.5393], ["Si", 0.8347, 0.0015, 0.5411], ["Si", 0.6672, 0.1673, 0.5412], ["Si", 0.8332, 0.5007, 0.5398], ["Si", 0.9995, 0.8336, 0.5402], ["Si", 0.9997, 0.3339, 0.5407], ["C", 0.1667, 0.5, 0.5267], ["C", 0.3333, 0.8333, 0.5267], ["C", 0.1667, 1.0, 0.5267], ["C", 0.3333, 0.3333, 0.5267], ["C", 0.5, 0.6667, 0.5267], ["C", 0.5, 0.1667, 0.5267], ["C", 0.6667, 0.5, 0.5267], ["C", 0.8333, 0.8333, 0.5267], ["C", 0.6667, 1.0, 0.5267], ["C", 0.8333, 0.3333, 0.5267], ["C", 0.0, 0.6667, 0.5267], ["C", 0.0, 0.1667, 0.5267], ["Si", 0.1667, 0.5, 0.4856], ["Si", 0.3333, 0.8333, 0.4856], ["Si", 0.1667, 1.0, 0.4856], ["Si", 0.3333, 0.3333, 0.4856], ["Si", 0.5, 0.6667, 0.4856], ["Si", 0.5, 0.1667, 0.4856], ["Si", 0.6667, 0.5, 0.4856], ["Si", 0.8333, 0.8333, 0.4856], ["Si", 0.6667, 1.0, 0.4856], ["Si", 0.8333, 0.3333, 0.4856], ["Si", 0.0, 0.6667, 0.4856], ["Si", 0.0, 0.1667, 0.4856], ["C", 0.1667, 0.6667, 0.4719], ["C", 0.3333, 0.0, 0.4719], ["C", 0.1667, 0.1667, 0.4719], ["C", 0.3333, 0.5, 0.4719], ["C", 0.5, 0.8333, 0.4719], ["C", 0.5, 0.3333, 0.4719], ["C", 0.6667, 0.6667, 0.4719], ["C", 0.8333, 0.0, 0.4719], ["C", 0.6667, 0.1667, 0.4719], ["C", 0.8333, 0.5, 0.4719], ["C", 0.0, 0.8333, 0.4719], ["C", 0.0, 0.3333, 0.4719], ["Si", 0.1667, 0.6667, 0.4309], ["Si", 0.3333, 0.0, 0.4309], ["Si", 0.1667, 0.1667, 0.4309], ["Si", 0.3333, 0.5, 0.4309], ["Si", 0.5, 0.8333, 0.4309], ["Si", 0.5, 0.3333, 0.4309], ["Si", 0.6667, 0.6667, 0.4309], ["Si", 0.8333, 0.0, 0.4309], ["Si", 0.6667, 0.1667, 0.4309], ["Si", 0.8333, 0.5, 0.4309], ["Si", 0.0, 0.8333, 0.4309], ["Si", 0.0, 0.3333, 0.4309], ["C", 1.0, 0.5, 0.4174], ["C", 0.1667, 0.8333, 0.4174], ["C", 0.0, 0.0, 0.4174], ["C", 0.1667, 0.3333, 0.4174], ["C", 0.3333, 0.6667, 0.4174], ["C", 0.3333, 0.1667, 0.4174], ["C", 0.5, 0.5, 0.4174], ["C", 0.6667, 0.8333, 0.4174], ["C", 0.5, 1.0, 0.4174], ["C", 0.6667, 0.3333, 0.4174], ["C", 0.8333, 0.6667, 0.4174], ["C", 0.8333, 0.1667, 0.4174], ["Si", 1.0, 0.5, 0.3763], ["Si", 0.1667, 0.8333, 0.3763], ["Si", 0.0, 0.0, 0.3763], ["Si", 0.1667, 0.3333, 0.3763], ["Si", 0.3333, 0.6667, 0.3763], ["Si", 0.3333, 0.1667, 0.3763], ["Si", 0.5, 0.5, 0.3763], ["Si", 0.6667, 0.8333, 0.3763], ["Si", 0.5, 1.0, 0.3763], ["Si", 0.6667, 0.3333, 0.3763], ["Si", 0.8333, 0.6667, 0.3763], ["Si", 0.8333, 0.1667, 0.3763], ["C", 0.1667, 0.6667, 0.3626], ["C", 0.3333, 0.0, 0.3626], ["C", 0.1667, 0.1667, 0.3626], ["C", 0.3333, 0.5, 0.3626], ["C", 0.5, 0.8333, 0.3626], ["C", 0.5, 0.3333, 0.3626], ["C", 0.6667, 0.6667, 0.3626], ["C", 0.8333, 0.0, 0.3626], ["C", 0.6667, 0.1667, 0.3626], ["C", 0.8333, 0.5, 0.3626], ["C", 0.0, 0.8333, 0.3626], ["C", 0.0, 0.3333, 0.3626], ["H", 0.1667, 0.6667, 0.3393], ["H", 0.3333, 0.0, 0.3393], ["H", 0.1667, 0.1667, 0.3393], ["H", 0.3333, 0.5, 0.3393], ["H", 0.5, 0.8333, 0.3393], ["H", 0.5, 0.3333, 0.3393], ["H", 0.6667, 0.6667, 0.3393], ["H", 0.8333, 0.0, 0.3393], ["H", 0.6667, 0.1667, 0.3393], ["H", 0.8333, 0.5, 0.3393], ["H", 0.0, 0.8333, 0.3393], ["H", 0.0, 0.3333, 0.3393], ["Si", 0.995, 0.4969, 0.0004], ["Si", 0.1655, 0.8431, 0.9963], ["Si", 0.9927, 0.9996, 0.0006], ["Si", 0.1618, 0.3285, 0.9996], ["Si", 0.3318, 0.6617, 0.9997], ["Si", 0.3318, 0.1662, 0.9988], ["Si", 0.4929, 0.5008, 0.0036], ["Si", 0.661, 0.8383, 1.0], ["Si", 0.4982, 0.9977, 1.0], ["Si", 0.6629, 0.3425, 0.0003], ["Si", 0.8276, 0.6643, 0.0001], ["Si", 0.834, 0.1735, 0.0005], ["C", 0.1648, 0.6696, 0.0101], ["C", 0.3332, 0.0011, 0.0129], ["C", 0.164, 0.1639, 0.0134], ["C", 0.3245, 0.4959, 0.015], ["C", 0.4943, 0.8309, 0.0144], ["C", 0.4951, 0.3337, 0.0143], ["C", 0.664, 0.6709, 0.0137], ["C", 0.8279, 0.0034, 0.0138], ["C", 0.6644, 0.1715, 0.0121], ["C", 0.8319, 0.5017, 0.0146], ["C", 0.9954, 0.8327, 0.0123], ["C", 0.9999, 0.3344, 0.0146], ["Si", 0.1667, 0.668, 0.0534], ["Si", 0.333, 0.9998, 0.054], ["Si", 0.1666, 0.1663, 0.0544], ["Si", 0.331, 0.499, 0.0553], ["Si", 0.4987, 0.8325, 0.0549], ["Si", 0.4989, 0.3326, 0.055], ["Si", 0.6668, 0.6682, 0.0548], ["Si", 0.8323, 0.0007, 0.0548], ["Si", 0.6663, 0.1678, 0.0542], ["Si", 0.8332, 0.5003, 0.055], ["Si", 0.9996, 0.8331, 0.054], ["Si", 0.0003, 0.3334, 0.055], ["C", 0.1667, 0.5, 0.0682], ["C", 0.3333, 0.8333, 0.0682], ["C", 0.1667, 1.0, 0.0682], ["C", 0.3333, 0.3333, 0.0682], ["C", 0.5, 0.6667, 0.0682], ["C", 0.5, 0.1667, 0.0682], ["C", 0.6667, 0.5, 0.0682], ["C", 0.8333, 0.8333, 0.0682], ["C", 0.6667, 1.0, 0.0682], ["C", 0.8333, 0.3333, 0.0682], ["C", 0.0, 0.6667, 0.0682], ["C", 0.0, 0.1667, 0.0682], ["Si", 0.1667, 0.5, 0.1093], ["Si", 0.3333, 0.8333, 0.1093], ["Si", 0.1667, 1.0, 0.1093], ["Si", 0.3333, 0.3333, 0.1093], ["Si", 0.5, 0.6667, 0.1093], ["Si", 0.5, 0.1667, 0.1093], ["Si", 0.6667, 0.5, 0.1093], ["Si", 0.8333, 0.8333, 0.1093], ["Si", 0.6667, 1.0, 0.1093], ["Si", 0.8333, 0.3333, 0.1093], ["Si", 0.0, 0.6667, 0.1093], ["Si", 0.0, 0.1667, 0.1093], ["C", 0.1667, 0.6667, 0.123], ["C", 0.3333, 0.0, 0.123], ["C", 0.1667, 0.1667, 0.123], ["C", 0.3333, 0.5, 0.123], ["C", 0.5, 0.8333, 0.123], ["C", 0.5, 0.3333, 0.123], ["C", 0.6667, 0.6667, 0.123], ["C", 0.8333, 0.0, 0.123], ["C", 0.6667, 0.1667, 0.123], ["C", 0.8333, 0.5, 0.123], ["C", 0.0, 0.8333, 0.123], ["C", 0.0, 0.3333, 0.123], ["Si", 0.1667, 0.6667, 0.164], ["Si", 0.3333, 0.0, 0.164], ["Si", 0.1667, 0.1667, 0.164], ["Si", 0.3333, 0.5, 0.164], ["Si", 0.5, 0.8333, 0.164], ["Si", 0.5, 0.3333, 0.164], ["Si", 0.6667, 0.6667, 0.164], ["Si", 0.8333, 0.0, 0.164], ["Si", 0.6667, 0.1667, 0.164], ["Si", 0.8333, 0.5, 0.164], ["Si", 0.0, 0.8333, 0.164], ["Si", 0.0, 0.3333, 0.164], ["C", 1.0, 0.5, 0.1775], ["C", 0.1667, 0.8333, 0.1775], ["C", 0.0, 0.0, 0.1775], ["C", 0.1667, 0.3333, 0.1775], ["C", 0.3333, 0.6667, 0.1775], ["C", 0.3333, 0.1667, 0.1775], ["C", 0.5, 0.5, 0.1775], ["C", 0.6667, 0.8333, 0.1775], ["C", 0.5, 1.0, 0.1775], ["C", 0.6667, 0.3333, 0.1775], ["C", 0.8333, 0.6667, 0.1775], ["C", 0.8333, 0.1667, 0.1775], ["Si", 1.0, 0.5, 0.2186], ["Si", 0.1667, 0.8333, 0.2186], ["Si", 0.0, 0.0, 0.2186], ["Si", 0.1667, 0.3333, 0.2186], ["Si", 0.3333, 0.6667, 0.2186], ["Si", 0.3333, 0.1667, 0.2186], ["Si", 0.5, 0.5, 0.2186], ["Si", 0.6667, 0.8333, 0.2186], ["Si", 0.5, 1.0, 0.2186], ["Si", 0.6667, 0.3333, 0.2186], ["Si", 0.8333, 0.6667, 0.2186], ["Si", 0.8333, 0.1667, 0.2186], ["C", 0.1667, 0.6667, 0.2323], ["C", 0.3333, 0.0, 0.2323], ["C", 0.1667, 0.1667, 0.2323], ["C", 0.3333, 0.5, 0.2323], ["C", 0.5, 0.8333, 0.2323], ["C", 0.5, 0.3333, 0.2323], ["C", 0.6667, 0.6667, 0.2323], ["C", 0.8333, 0.0, 0.2323], ["C", 0.6667, 0.1667, 0.2323], ["C", 0.8333, 0.5, 0.2323], ["C", 0.0, 0.8333, 0.2323], ["C", 0.0, 0.3333, 0.2323], ["H", 0.1667, 0.6667, 0.2555], ["H", 0.3333, 0.0, 0.2555], ["H", 0.1667, 0.1667, 0.2555], ["H", 0.3333, 0.5, 0.2555], ["H", 0.5, 0.8333, 0.2555], ["H", 0.5, 0.3333, 0.2555], ["H", 0.6667, 0.6667, 0.2555], ["H", 0.8333, 0.0, 0.2555], ["H", 0.6667, 0.1667, 0.2555], ["H", 0.8333, 0.5, 0.2555], ["H", 0.0, 0.8333, 0.2555], ["H", 0.0, 0.3333, 0.2555], ["O", 0.3202, 0.9317, 0.7227], ["O", 0.9702, 0.0063, 0.9657], ["O", 0.1991, 0.0461, 0.6718], ["O", 0.4972, 0.9933, 0.6324], ["Ti", 0.0022, 0.0979, 0.8768], ["O", 0.7028, 0.2852, 0.7748], ["Ti", 0.2087, 0.1342, 0.7075], ["B", 0.1318, 0.7872, 0.6564], ["O", 0.0292, 0.9278, 0.7165], ["O", 0.2789, 0.6454, 0.8838], ["O", 0.5331, 0.8755, 0.9215], ["O", 0.6648, 0.5161, 0.6731], ["O", 0.6438, 0.5125, 0.9257], ["O", 0.9413, 0.1482, 0.8438], ["Ti", 0.8138, 0.313, 0.8868], ["O", 0.9681, 0.8198, 0.8323], ["Ti", 0.6196, 0.655, 0.6535], ["Ti", 0.8455, 0.5317, 0.6531], ["O", 0.2625, 0.1245, 0.747], ["O", 0.8531, 0.1895, 0.6325], ["O", 0.0171, 0.0739, 0.8023], ["O", 0.0023, 0.7322, 0.6711], ["O", 0.4085, 0.4651, 0.6722], ["B", 0.8574, 0.7978, 0.8507], ["Ti", 0.0247, 0.153, 0.9402], ["O", 0.112, 0.8017, 0.7583], ["O", 0.9926, 0.4172, 0.8718], ["Ti", 0.6306, 0.4809, 0.8561], ["B", 0.9158, 0.4848, 0.7128], ["Ti", 0.4134, 0.7733, 0.6687], ["O", 0.6629, 0.8075, 0.628], ["O", 0.5873, 0.8735, 0.7302], ["O", 0.7731, 0.8025, 0.7264], ["Ti", 0.5284, 0.0024, 0.7258], ["O", 0.3147, 0.1742, 0.6295], ["O", 0.8004, 0.6377, 0.9649], ["Ti", 0.5055, 0.3512, 0.6598], ["O", 0.5027, 0.4754, 0.8846], ["O", 0.347, 0.6812, 0.6326], ["B", 0.8411, 0.1258, 0.7197], ["Ti", 0.1122, 0.997, 0.8218], ["O", 0.8524, 0.2011, 0.9641], ["O", 0.28, 0.9062, 0.9099], ["O", 0.5368, 0.6429, 0.7437], ["O", 0.4483, 0.5734, 0.9237], ["O", 0.5765, 0.1123, 0.8266], ["O", 0.4839, 0.0149, 0.7661], ["B", 0.5162, 0.3087, 0.7233], ["O", 0.046, 0.6138, 0.717], ["O", 0.3524, 0.6412, 0.9642], ["O", 0.6457, 0.8545, 0.9645], ["O", 0.8814, 0.9023, 0.8711], ["Ti", 0.2537, 0.0351, 0.9318], ["O", 0.3231, 0.4271, 0.7315], ["B", 0.4251, 0.5757, 0.9526], ["O", 0.5457, 0.4269, 0.7394], ["Ti", 0.6504, 0.1183, 0.7917], ["Ti", 0.34, 0.2653, 0.8731], ["O", 0.4563, 0.9291, 0.8615], ["O", 0.377, 0.1871, 0.9031], ["O", 0.5111, 0.4921, 0.6272], ["Ti", 0.2677, 0.4569, 0.6948], ["O", 0.0299, 0.6084, 0.7973], ["O", 0.1604, 0.8312, 0.6286], ["O", 0.17, 0.8793, 0.962], ["B", 0.9035, 0.9288, 0.7248], ["O", 0.7454, 0.4266, 0.8721], ["O", 0.2549, 0.995, 0.8018], ["O", 0.9777, 0.5172, 0.6294], ["O", 0.8252, 0.3358, 0.9257], ["O", 0.6611, 0.3772, 0.9654], ["O", 0.4811, 0.5071, 0.9686], ["O", 0.8568, 0.4102, 0.737], ["O", 0.4147, 0.2635, 0.7009], ["O", 0.8559, 0.4466, 0.6861], ["O", 0.5099, 0.9819, 0.9646], ["O", 0.5939, 0.2377, 0.7265], ["B", 0.1578, 0.6027, 0.8037], ["O", 0.0942, 0.434, 0.6766], ["B", 0.7303, 0.284, 0.7443], ["O", 0.1484, 0.3113, 0.9638], ["O", 0.3284, 0.652, 0.6974], ["B", 0.5633, 0.9038, 0.9499], ["B", 0.8809, 0.3357, 0.9515], ["O", 0.8046, 0.0927, 0.7998], ["Ti", 0.1218, 0.798, 0.7095], ["O", 0.1427, 0.313, 0.6306], ["B", 0.4667, 0.4978, 0.7383], ["B", 0.92, 0.1065, 0.815], ["Ti", 0.1762, 0.4831, 0.8633], ["B", 0.1838, 0.0777, 0.6441], ["O", 0.6801, 0.3766, 0.6299], ["O", 0.8585, 0.1654, 0.692], ["O", 0.8122, 0.6689, 0.6295], ["Ti", 0.0018, 0.2604, 0.6622], ["O", 0.5787, 0.7548, 0.6779], ["O", 0.2022, 0.3299, 0.876], ["O", 0.1367, 0.2361, 0.6911], ["O", 0.7265, 0.6747, 0.8473], ["O", 0.5242, 0.9816, 0.6824], ["O", 0.1729, 0.0941, 0.8564], ["Ti", 0.3857, 0.834, 0.8956], ["B", 0.6338, 0.7734, 0.7328], ["B", 0.5194, 0.0636, 0.6592], ["O", 0.7425, 0.146, 0.7378], ["O", 0.1098, 0.0767, 0.9167], ["B", 0.6989, 0.5089, 0.9523], ["O", 0.1881, 0.5346, 0.8243], ["O", 0.0503, 0.0184, 0.6306], ["Ti", 0.2896, 0.9889, 0.7632], ["O", 0.5259, 0.1893, 0.6634], ["O", 0.4698, 0.3244, 0.8419], ["O", 0.2416, 0.8099, 0.6746], ["O", 0.3344, 0.1634, 0.9635], ["O", 0.6765, 0.1376, 0.8737], ["B", 0.1211, 0.7043, 0.7763], ["O", 0.9302, 0.1603, 0.9069], ["B", 0.5696, 0.0598, 0.8542], ["O", 0.968, 0.4646, 0.9654], ["O", 0.2472, 0.6958, 0.7812], ["O", 0.911, 0.058, 0.7317], ["B", 0.5344, 0.5221, 0.913]]}, "structure_after_r2scan": {"lattice_angstrom": [[9.228, 5.328, 0.0], [-9.228, 5.328, 0.0], [0.0, 0.0, 46.067]], "sites_fractional": [["Si", 0.9983, 0.4997, 0.5942], ["Si", 0.1656, 0.829, 0.5941], ["Si", 0.01, 0.0032, 0.5952], ["Si", 0.163, 0.329, 0.5959], ["Si", 0.3364, 0.6658, 0.596], ["Si", 0.3323, 0.1667, 0.5931], ["Si", 0.5014, 0.4995, 0.593], ["Si", 0.6711, 0.8326, 0.5939], ["Si", 0.5015, 0.998, 0.5962], ["Si", 0.6699, 0.3378, 0.5946], ["Si", 0.833, 0.6668, 0.5937], ["Si", 0.8372, 0.1699, 0.5967], ["C", 0.1691, 0.665, 0.5817], ["C", 0.3341, 0.9984, 0.5821], ["C", 0.1687, 0.1679, 0.58], ["C", 0.3322, 0.4977, 0.5822], ["C", 0.5023, 0.8335, 0.5818], ["C", 0.5003, 0.3315, 0.581], ["C", 0.6674, 0.6658, 0.5796], ["C", 0.8395, 0.0027, 0.5828], ["C", 0.6675, 0.1668, 0.583], ["C", 0.8342, 0.5016, 0.58], ["C", 0.0012, 0.8335, 0.5812], ["C", 0.0003, 0.3343, 0.5814], ["Si", 0.1672, 0.666, 0.5405], ["Si", 0.3336, 0.9995, 0.5405], ["Si", 0.1666, 0.167, 0.5398], ["Si", 0.3324, 0.4994, 0.5407], ["Si", 0.5002, 0.8332, 0.5406], ["Si", 0.5, 0.3328, 0.54], ["Si", 0.6668, 0.6664, 0.5395], ["Si", 0.8351, 0.001, 0.5409], ["Si", 0.667, 0.1666, 0.541], ["Si", 0.8333, 0.5001, 0.5398], ["Si", 0.9999, 0.8334, 0.5402], ["Si", 0.9999, 0.3334, 0.5406], ["C", 0.1667, 0.5, 0.5267], ["C", 0.3333, 0.8333, 0.5267], ["C", 0.1667, 1.0, 0.5267], ["C", 0.3333, 0.3333, 0.5267], ["C", 0.5, 0.6667, 0.5267], ["C", 0.5, 0.1667, 0.5267], ["C", 0.6667, 0.5, 0.5267], ["C", 0.8333, 0.8333, 0.5267], ["C", 0.6667, 1.0, 0.5267], ["C", 0.8333, 0.3333, 0.5267], ["C", 0.0, 0.6667, 0.5267], ["C", 0.0, 0.1667, 0.5267], ["Si", 0.1667, 0.5, 0.4856], ["Si", 0.3333, 0.8333, 0.4856], ["Si", 0.1667, 1.0, 0.4856], ["Si", 0.3333, 0.3333, 0.4856], ["Si", 0.5, 0.6667, 0.4856], ["Si", 0.5, 0.1667, 0.4856], ["Si", 0.6667, 0.5, 0.4856], ["Si", 0.8333, 0.8333, 0.4856], ["Si", 0.6667, 1.0, 0.4856], ["Si", 0.8333, 0.3333, 0.4856], ["Si", 0.0, 0.6667, 0.4856], ["Si", 0.0, 0.1667, 0.4856], ["C", 0.1667, 0.6667, 0.4719], ["C", 0.3333, 0.0, 0.4719], ["C", 0.1667, 0.1667, 0.4719], ["C", 0.3333, 0.5, 0.4719], ["C", 0.5, 0.8333, 0.4719], ["C", 0.5, 0.3333, 0.4719], ["C", 0.6667, 0.6667, 0.4719], ["C", 0.8333, 0.0, 0.4719], ["C", 0.6667, 0.1667, 0.4719], ["C", 0.8333, 0.5, 0.4719], ["C", 0.0, 0.8333, 0.4719], ["C", 0.0, 0.3333, 0.4719], ["Si", 0.1667, 0.6667, 0.4309], ["Si", 0.3333, 0.0, 0.4309], ["Si", 0.1667, 0.1667, 0.4309], ["Si", 0.3333, 0.5, 0.4309], ["Si", 0.5, 0.8333, 0.4309], ["Si", 0.5, 0.3333, 0.4309], ["Si", 0.6667, 0.6667, 0.4309], ["Si", 0.8333, 0.0, 0.4309], ["Si", 0.6667, 0.1667, 0.4309], ["Si", 0.8333, 0.5, 0.4309], ["Si", 0.0, 0.8333, 0.4309], ["Si", 0.0, 0.3333, 0.4309], ["C", 1.0, 0.5, 0.4174], ["C", 0.1667, 0.8333, 0.4174], ["C", 0.0, 0.0, 0.4174], ["C", 0.1667, 0.3333, 0.4174], ["C", 0.3333, 0.6667, 0.4174], ["C", 0.3333, 0.1667, 0.4174], ["C", 0.5, 0.5, 0.4174], ["C", 0.6667, 0.8333, 0.4174], ["C", 0.5, 1.0, 0.4174], ["C", 0.6667, 0.3333, 0.4174], ["C", 0.8333, 0.6667, 0.4174], ["C", 0.8333, 0.1667, 0.4174], ["Si", 1.0, 0.5, 0.3763], ["Si", 0.1667, 0.8333, 0.3763], ["Si", 0.0, 0.0, 0.3763], ["Si", 0.1667, 0.3333, 0.3763], ["Si", 0.3333, 0.6667, 0.3763], ["Si", 0.3333, 0.1667, 0.3763], ["Si", 0.5, 0.5, 0.3763], ["Si", 0.6667, 0.8333, 0.3763], ["Si", 0.5, 1.0, 0.3763], ["Si", 0.6667, 0.3333, 0.3763], ["Si", 0.8333, 0.6667, 0.3763], ["Si", 0.8333, 0.1667, 0.3763], ["C", 0.1667, 0.6667, 0.3626], ["C", 0.3333, 0.0, 0.3626], ["C", 0.1667, 0.1667, 0.3626], ["C", 0.3333, 0.5, 0.3626], ["C", 0.5, 0.8333, 0.3626], ["C", 0.5, 0.3333, 0.3626], ["C", 0.6667, 0.6667, 0.3626], ["C", 0.8333, 0.0, 0.3626], ["C", 0.6667, 0.1667, 0.3626], ["C", 0.8333, 0.5, 0.3626], ["C", 0.0, 0.8333, 0.3626], ["C", 0.0, 0.3333, 0.3626], ["H", 0.1667, 0.6667, 0.3393], ["H", 0.3333, 0.0, 0.3393], ["H", 0.1667, 0.1667, 0.3393], ["H", 0.3333, 0.5, 0.3393], ["H", 0.5, 0.8333, 0.3393], ["H", 0.5, 0.3333, 0.3393], ["H", 0.6667, 0.6667, 0.3393], ["H", 0.8333, 0.0, 0.3393], ["H", 0.6667, 0.1667, 0.3393], ["H", 0.8333, 0.5, 0.3393], ["H", 0.0, 0.8333, 0.3393], ["H", 0.0, 0.3333, 0.3393], ["Si", 0.9966, 0.4958, 0.0007], ["Si", 0.1672, 0.841, 0.9969], ["Si", 0.9944, 0.9983, 0.0006], ["Si", 0.1634, 0.3272, 0.9998], ["Si", 0.3342, 0.6603, 0.9994], ["Si", 0.3342, 0.1651, 0.9991], ["Si", 0.4951, 0.4994, 0.0034], ["Si", 0.663, 0.8373, 0.0002], ["Si", 0.4993, 0.9963, 1.0], ["Si", 0.6654, 0.341, 0.0002], ["Si", 0.8296, 0.6634, 0.0004], ["Si", 0.8358, 0.172, 0.0006], ["C", 0.1668, 0.6682, 0.0101], ["C", 0.3349, 0.9998, 0.0131], ["C", 0.1656, 0.1629, 0.0133], ["C", 0.3265, 0.4948, 0.0149], ["C", 0.4956, 0.8297, 0.0143], ["C", 0.4975, 0.3329, 0.0142], ["C", 0.6656, 0.6699, 0.0137], ["C", 0.83, 0.0022, 0.0138], ["C", 0.6656, 0.1697, 0.0119], ["C", 0.8337, 0.5007, 0.0147], ["C", 0.9971, 0.8317, 0.0125], ["C", 0.0015, 0.3333, 0.0147], ["Si", 0.1671, 0.6675, 0.0534], ["Si", 0.3334, 0.9996, 0.0541], ["Si", 0.1668, 0.1661, 0.0544], ["Si", 0.3311, 0.4987, 0.0552], ["Si", 0.4987, 0.8322, 0.0548], ["Si", 0.4992, 0.3325, 0.0549], ["Si", 0.6669, 0.6681, 0.0547], ["Si", 0.8325, 0.0005, 0.0547], ["Si", 0.6664, 0.1675, 0.0541], ["Si", 0.8334, 0.5, 0.055], ["Si", 0.9997, 0.8329, 0.0541], ["Si", 0.0006, 0.3332, 0.055], ["C", 0.1667, 0.5, 0.0682], ["C", 0.3333, 0.8333, 0.0682], ["C", 0.1667, 1.0, 0.0682], ["C", 0.3333, 0.3333, 0.0682], ["C", 0.5, 0.6667, 0.0682], ["C", 0.5, 0.1667, 0.0682], ["C", 0.6667, 0.5, 0.0682], ["C", 0.8333, 0.8333, 0.0682], ["C", 0.6667, 1.0, 0.0682], ["C", 0.8333, 0.3333, 0.0682], ["C", 0.0, 0.6667, 0.0682], ["C", 0.0, 0.1667, 0.0682], ["Si", 0.1667, 0.5, 0.1093], ["Si", 0.3333, 0.8333, 0.1093], ["Si", 0.1667, 1.0, 0.1093], ["Si", 0.3333, 0.3333, 0.1093], ["Si", 0.5, 0.6667, 0.1093], ["Si", 0.5, 0.1667, 0.1093], ["Si", 0.6667, 0.5, 0.1093], ["Si", 0.8333, 0.8333, 0.1093], ["Si", 0.6667, 1.0, 0.1093], ["Si", 0.8333, 0.3333, 0.1093], ["Si", 0.0, 0.6667, 0.1093], ["Si", 0.0, 0.1667, 0.1093], ["C", 0.1667, 0.6667, 0.123], ["C", 0.3333, 0.0, 0.123], ["C", 0.1667, 0.1667, 0.123], ["C", 0.3333, 0.5, 0.123], ["C", 0.5, 0.8333, 0.123], ["C", 0.5, 0.3333, 0.123], ["C", 0.6667, 0.6667, 0.123], ["C", 0.8333, 0.0, 0.123], ["C", 0.6667, 0.1667, 0.123], ["C", 0.8333, 0.5, 0.123], ["C", 0.0, 0.8333, 0.123], ["C", 0.0, 0.3333, 0.123], ["Si", 0.1667, 0.6667, 0.164], ["Si", 0.3333, 0.0, 0.164], ["Si", 0.1667, 0.1667, 0.164], ["Si", 0.3333, 0.5, 0.164], ["Si", 0.5, 0.8333, 0.164], ["Si", 0.5, 0.3333, 0.164], ["Si", 0.6667, 0.6667, 0.164], ["Si", 0.8333, 0.0, 0.164], ["Si", 0.6667, 0.1667, 0.164], ["Si", 0.8333, 0.5, 0.164], ["Si", 0.0, 0.8333, 0.164], ["Si", 0.0, 0.3333, 0.164], ["C", 1.0, 0.5, 0.1775], ["C", 0.1667, 0.8333, 0.1775], ["C", 0.0, 0.0, 0.1775], ["C", 0.1667, 0.3333, 0.1775], ["C", 0.3333, 0.6667, 0.1775], ["C", 0.3333, 0.1667, 0.1775], ["C", 0.5, 0.5, 0.1775], ["C", 0.6667, 0.8333, 0.1775], ["C", 0.5, 1.0, 0.1775], ["C", 0.6667, 0.3333, 0.1775], ["C", 0.8333, 0.6667, 0.1775], ["C", 0.8333, 0.1667, 0.1775], ["Si", 1.0, 0.5, 0.2186], ["Si", 0.1667, 0.8333, 0.2186], ["Si", 0.0, 0.0, 0.2186], ["Si", 0.1667, 0.3333, 0.2186], ["Si", 0.3333, 0.6667, 0.2186], ["Si", 0.3333, 0.1667, 0.2186], ["Si", 0.5, 0.5, 0.2186], ["Si", 0.6667, 0.8333, 0.2186], ["Si", 0.5, 1.0, 0.2186], ["Si", 0.6667, 0.3333, 0.2186], ["Si", 0.8333, 0.6667, 0.2186], ["Si", 0.8333, 0.1667, 0.2186], ["C", 0.1667, 0.6667, 0.2323], ["C", 0.3333, 0.0, 0.2323], ["C", 0.1667, 0.1667, 0.2323], ["C", 0.3333, 0.5, 0.2323], ["C", 0.5, 0.8333, 0.2323], ["C", 0.5, 0.3333, 0.2323], ["C", 0.6667, 0.6667, 0.2323], ["C", 0.8333, 0.0, 0.2323], ["C", 0.6667, 0.1667, 0.2323], ["C", 0.8333, 0.5, 0.2323], ["C", 0.0, 0.8333, 0.2323], ["C", 0.0, 0.3333, 0.2323], ["H", 0.1667, 0.6667, 0.2555], ["H", 0.3333, 0.0, 0.2555], ["H", 0.1667, 0.1667, 0.2555], ["H", 0.3333, 0.5, 0.2555], ["H", 0.5, 0.8333, 0.2555], ["H", 0.5, 0.3333, 0.2555], ["H", 0.6667, 0.6667, 0.2555], ["H", 0.8333, 0.0, 0.2555], ["H", 0.6667, 0.1667, 0.2555], ["H", 0.8333, 0.5, 0.2555], ["H", 0.0, 0.8333, 0.2555], ["H", 0.0, 0.3333, 0.2555], ["O", 0.3304, 0.876, 0.7246], ["O", 0.9724, 0.0025, 0.9655], ["O", 0.2025, 0.0313, 0.6711], ["O", 0.4974, 0.9796, 0.6319], ["Ti", 0.0202, 0.084, 0.8763], ["O", 0.7352, 0.2376, 0.7735], ["Ti", 0.2218, 0.0966, 0.7095], ["B", 0.1325, 0.7707, 0.6567], ["O", 0.0434, 0.8855, 0.7171], ["O", 0.277, 0.6257, 0.8851], ["O", 0.5336, 0.8697, 0.9217], ["O", 0.6635, 0.4991, 0.673], ["O", 0.654, 0.5137, 0.9257], ["O", 0.9565, 0.1177, 0.8421], ["Ti", 0.832, 0.2893, 0.8865], ["O", 0.0115, 0.7791, 0.8423], ["Ti", 0.6513, 0.6578, 0.6506], ["Ti", 0.8459, 0.5127, 0.6536], ["O", 0.2772, 0.0714, 0.7491], ["O", 0.847, 0.1804, 0.6321], ["O", 0.013, 0.9974, 0.8057], ["O", 0.0039, 0.7036, 0.6718], ["O", 0.3713, 0.3818, 0.6719], ["B", 0.892, 0.7723, 0.8555], ["Ti", 0.0347, 0.149, 0.9401], ["O", 0.116, 0.7543, 0.7593], ["O", 0.0017, 0.3896, 0.8674], ["Ti", 0.6484, 0.4641, 0.8585], ["B", 0.925, 0.4428, 0.7107], ["Ti", 0.4072, 0.7374, 0.6682], ["O", 0.6772, 0.8157, 0.6287], ["O", 0.5953, 0.8254, 0.7279], ["O", 0.7828, 0.7572, 0.7206], ["Ti", 0.539, 0.9574, 0.725], ["O", 0.3194, 0.1653, 0.6296], ["O", 0.8062, 0.6375, 0.9651], ["Ti", 0.5074, 0.3283, 0.661], ["O", 0.5109, 0.4639, 0.8849], ["O", 0.3415, 0.6653, 0.6317], ["B", 0.8472, 0.0671, 0.7169], ["Ti", 0.1325, 0.9525, 0.8258], ["O", 0.856, 0.1988, 0.9643], ["O", 0.279, 0.8895, 0.9108], ["O", 0.5719, 0.6126, 0.7476], ["O", 0.4545, 0.5683, 0.9232], ["O", 0.5987, 0.0874, 0.8266], ["O", 0.5036, 0.9732, 0.7662], ["B", 0.5306, 0.2697, 0.7259], ["O", 0.0534, 0.5729, 0.7154], ["O", 0.3577, 0.6393, 0.9638], ["O", 0.6483, 0.8548, 0.9647], ["O", 0.9108, 0.8855, 0.8731], ["Ti", 0.2642, 0.0281, 0.933], ["O", 0.3531, 0.4132, 0.7323], ["B", 0.4295, 0.5725, 0.9521], ["O", 0.5624, 0.3878, 0.7424], ["Ti", 0.666, 0.0731, 0.7921], ["Ti", 0.356, 0.2488, 0.8736], ["O", 0.4588, 0.9167, 0.8625], ["O", 0.3946, 0.1749, 0.9038], ["O", 0.5158, 0.5016, 0.6286], ["Ti", 0.2635, 0.4099, 0.6974], ["O", 0.0486, 0.5473, 0.7948], ["O", 0.1573, 0.8229, 0.6294], ["O", 0.1731, 0.8769, 0.9626], ["B", 0.9139, 0.8818, 0.723], ["O", 0.7557, 0.4017, 0.8745], ["O", 0.2704, 0.9503, 0.804], ["O", 0.9783, 0.5038, 0.6295], ["O", 0.8504, 0.3349, 0.9245], ["O", 0.6688, 0.3761, 0.965], ["O", 0.4838, 0.5032, 0.9683], ["O", 0.8767, 0.3581, 0.7339], ["O", 0.426, 0.2268, 0.7047], ["O", 0.8519, 0.418, 0.6853], ["O", 0.5077, 0.9774, 0.9644], ["O", 0.6074, 0.197, 0.7278], ["B", 0.1872, 0.5724, 0.8036], ["O", 0.0755, 0.3743, 0.6815], ["B", 0.7491, 0.2362, 0.7424], ["O", 0.1515, 0.3083, 0.9637], ["O", 0.3136, 0.6061, 0.6946], ["B", 0.5632, 0.9002, 0.9502], ["B", 0.8918, 0.3344, 0.9517], ["O", 0.8065, 0.0259, 0.7998], ["Ti", 0.1309, 0.7582, 0.7106], ["O", 0.1394, 0.3022, 0.6305], ["B", 0.4929, 0.4685, 0.7405], ["B", 0.9241, 0.048, 0.8154], ["Ti", 0.1907, 0.4645, 0.8638], ["B", 0.1879, 0.0687, 0.644], ["O", 0.6774, 0.366, 0.6297], ["O", 0.8602, 0.0876, 0.6881], ["O", 0.8241, 0.6636, 0.6296], ["Ti", 0.9907, 0.2199, 0.66], ["O", 0.5635, 0.705, 0.6766], ["O", 0.2124, 0.3092, 0.8764], ["O", 0.1406, 0.1988, 0.7019], ["O", 0.7578, 0.6568, 0.8498], ["O", 0.5281, 0.9515, 0.6815], ["O", 0.193, 0.0782, 0.8569], ["Ti", 0.3839, 0.8185, 0.8962], ["B", 0.6501, 0.7327, 0.7314], ["B", 0.5236, 0.041, 0.6594], ["O", 0.7529, 0.0979, 0.7334], ["O", 0.1261, 0.0738, 0.9177], ["B", 0.7077, 0.5089, 0.9523], ["O", 0.2276, 0.5162, 0.8249], ["O", 0.0526, 0.0168, 0.631], ["Ti", 0.3042, 0.9382, 0.7653], ["O", 0.5353, 0.1688, 0.6646], ["O", 0.4898, 0.3085, 0.8434], ["O", 0.2447, 0.791, 0.6743], ["O", 0.3403, 0.1616, 0.9638], ["O", 0.69, 0.114, 0.8744], ["B", 0.1344, 0.6607, 0.7762], ["O", 0.9435, 0.1509, 0.9055], ["B", 0.5822, 0.0396, 0.8548], ["O", 0.9725, 0.4634, 0.9657], ["O", 0.2736, 0.6816, 0.7831], ["O", 0.9138, 0.0045, 0.7319], ["B", 0.5413, 0.5167, 0.9129]]}, "definitions": "The barrier for holes is the channel's valence edge less the insulator's, and that for electrons is the insulator's conduction edge less the channel's. By our own rule, the glass's valence edge passes over one filled level for every 20 anions, which in oxides usually puts it 0.2 to 0.7 eV under the highest, and with nitrogen can put it further. Its conduction edge passes over up to as many empty levels that are spread over fewer than ten atoms.", "run_times": ["r²SCAN and HSE06 on the channel's crystal (8 atoms): 8 s on 16 vCPUs (Intel Xeon).", "melt, quench and vibrations of the glass with PET-MAD, 6 runs (110 atoms): 1,914 to 2,860 s each on 4 vCPUs (AMD EPYC).", "r²SCAN relaxation of the glass in the DFT code, 6 runs (110 atoms): 242 to 987 s each on 16 vCPUs (AMD EPYC, Intel Xeon).", "levels of the glass in the DFT code, once with HSE06 and twice with dielectric-dependent PBE0, 6 runs (110 atoms): 272 to 730 s each on 16 vCPUs (AMD EPYC, Intel Xeon).", "melt and quench of the insulator on the channel with PET-MAD, 10 runs (290 atoms): 755 to 3,116 s each on 16 vCPUs (AMD EPYC, Intel Xeon).", "r²SCAN relaxation of the stack in the DFT code, 10 runs (386 atoms): 198 to 792 s each on 16 vCPUs (Intel Xeon)."]}